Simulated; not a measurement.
{"material": "amorphous SiO₂/largely crystalline HfO₂ with an oxide layer of 50% Sc and 50% Sr", "family": "dipole layers between amorphous silica and largely crystalline hafnia", "design": {"dopant": "Sr", "codopant": "Sc", "share": 50}, "added_cations_1e14_per_cm2": {"Sc": 3.63, "Sr": 3.63}, "method": "Learned potentials made this structure. NEP89 quenched the two films, and PET-MAD relaxed them, and then, with every mass set to 25 u, melted the middle of the stack at 5000 K, held it at 3200 K for 4.5 ps, cooled it to 1400 K in 9 ps and then to 100 K, and relaxed it. r²SCAN at 500 eV (PAW, Γ point, dipole correction) then relaxed it for up to 12 steps, towards 0.12 eV/Å. Atoms tagged 0 stayed where the potentials put them, and those tagged 2 moved as one body. The undoped stacks' and crystalline oxides' values were calculated beforehand in the DFT code, with the same PAW files. A threshold shift is the vacuum step of a blank, which is the same stack with a layer of HfO₂, less this stack's.", "check_against_measurements": "This method missed its check: for six elements, differences between mean shifts were 0.32 V off, where 0.25 was allowed and predicting no change gives 0.44. That supports a large change's direction, and not its size. The other quantities are unchecked. Measured with Sc alone, in other stacks: −0.05 V for a whole film of its oxide, with fixed charge taken out (Adachi et al., ECS Transactions 11(4), 157, 2007). Measured with Sr alone, in other stacks: the most negative of five caps of unknown dose (Kirsch et al., Applied Physics Letters, 2008), whose shifts were 0.25 to 0.6 V in size (Sivasubramani et al., VLSI Symposium 2007).", "limits": "There is no silicon channel, gate metal or fixed charge, and the layer was put at the interface by hand. The potentials have no explicit long-range electrostatics. PET-MAD's energies favour large dipoles more than r²SCAN's do, so it probably exaggerates differences between layers. The slab's free faces can set its gap. The melt's height is fixed by an assumed volume for each oxide, which the added thickness mostly repeats.", "note": "This is one small glass. Its step scatters from glass to glass by 0.6 to 1.2 V, depending on the layer, so only the mean of many is a prediction. A state's shares are as the DFT code divides it among the atoms, and another division would give other shares.", "zero_of_the_shifts": "The blank only adds HfO₂ to HfO₂, which should shift nothing, yet its vacuum step lies 0.26 ± 0.05 V from that of the stack with no layer, for an unknown cause. So the zero of these shifts is unsure by about that much, and those from the blank were mostly more negative than the measured ones.", "threshold_shift_of_all_cells_V": {"mean": -0.715, "standard_error": 0.079, "cells": 128, "mean_from_the_stack_with_no_layer": -0.45}, "r2SCAN": {"vacuum_step_hafnia_less_silica_eV": -0.459, "slab_gap_eV": 4.479, "highest_filled_state_shares": {"O": 0.95, "Si": 0.0, "Hf": 0.04, "Sc": 0.0, "Sr": 0.0}, "lowest_empty_state_shares": {"O": 0.51, "Si": 0.06, "Hf": 0.09, "Sc": 0.3, "Sr": 0.05}, "threshold_shift_V": -1.382, "largest_force_left_eV_per_angstrom": 0.111, "dopants": {"Sc": {"effective_coordination_number": 4.89, "oxygen_bond_angstrom": 2.086, "share_of_its_oxygens_on_Si": 0.17, "share_of_its_oxygens_on_Hf": 0.78}, "Sr": {"effective_coordination_number": 5.31, "oxygen_bond_angstrom": 2.566, "share_of_its_oxygens_on_Si": 0.67, "share_of_its_oxygens_on_Hf": 0.39}}, "Si_O_Si_bridges": 44, "oxygens_on_one_Si": 8, "O_O_bonds": 0}, "structure_from_the_learned_potentials": {"cell_angstrom": [10.5, 10.5, 29.0], "elements": "O Si O Si O O Si Si O Si O Si O O O O Si O O O O Si Si O O O Si O O O O O Si O O O O Si O O O O Si O O Si Si Si O O O Si O O Si O O O O O O Si Si O O O O O Si Si Si Si O Hf O O Hf O O O Hf Hf O O O Hf O Hf O Hf O O Hf O O O O Hf O O O O O Hf Hf O O Hf Hf O O Hf Hf O Hf O O Hf O O O O O O O O Hf O Hf O Hf O O O O O O Hf O O O Hf Hf Hf O O Sc Sr O O Sr O Sr Sc O Sc O Sr Sc O O O", "tags": "001110000111110001010111100110010101011101101011111100110110000000000011112222222112121111212222121111112121222222222121111222211122121211112111111111111111111111", "positions_angstrom": [[10.264, 2.8, 5.427], [2.263, 7.018, 6.972], [4.537, 5.696, 12.554], [7.051, 0.656, 12.515], [4.271, 7.468, 10.61], [3.798, 2.827, 8.217], [10.419, 5.594, 7.467], [8.931, 3.667, 5.936], [3.517, 6.931, 5.969], [5.029, 7.167, 12.027], [5.41, 1.878, 9.899], [4.064, 2.761, 9.782], [7.743, 4.44, 11.743], [3.887, 10.312, 10.365], [2.628, 7.058, 8.552], [5.298, 7.05, 7.792], [6.586, 6.3, 8.385], [2.967, 9.648, 14.749], [7.691, 7.498, 8.45], [8.872, 6.565, 10.625], [1.378, 5.684, 6.788], [2.639, 0.622, 11.106], [3.754, 8.214, 14.518], [9.105, 2.721, 9.982], [2.648, 7.049, 14.625], [4.754, 1.205, 6.275], [3.985, 2.627, 6.612], [6.475, 10.404, 11.078], [2.579, 7.803, 17.997], [5.816, 10.239, 8.246], [1.142, 0.468, 6.058], [4.49, 8.273, 13.06], [9.658, 3.0, 8.497], [5.919, 1.281, 13.495], [2.437, 2.69, 6.064], [2.631, 0.584, 12.733], [10.167, 6.987, 8.244], [7.458, 5.884, 11.109], [4.203, 4.159, 10.556], [7.982, 10.059, 13.274], [7.506, 3.908, 5.15], [1.57, 8.205, 10.516], [5.441, 0.245, 9.866], [3.308, 9.922, 7.368], [10.12, 3.628, 12.416], [5.055, 7.336, 6.205], [0.668, 9.427, 9.92], [9.072, 7.528, 9.307], [6.483, 5.651, 9.838], [1.089, 0.175, 10.834], [9.615, 8.94, 9.898], [3.363, 4.802, 11.793], [1.452, 8.335, 6.464], [1.031, 9.946, 8.464], [2.74, 7.162, 10.136], [2.782, 2.112, 10.531], [5.306, 8.948, 5.982], [2.314, 5.861, 11.061], [6.642, 6.998, 11.987], [5.923, 6.235, 5.34], [10.247, 4.506, 8.65], [1.723, 9.815, 7.042], [6.281, 4.722, 5.911], [6.855, 5.044, 7.4], [4.933, 3.802, 5.983], [8.547, 2.899, 7.319], [9.44, 5.187, 6.246], [0.447, 2.175, 7.912], [0.943, 2.064, 6.343], [4.836, 10.209, 6.94], [1.728, 10.144, 13.756], [8.852, 3.166, 11.57], [5.991, 2.872, 17.99], [1.844, 6.506, 16.426], [0.583, 6.34, 23.787], [0.578, 8.782, 23.848], [9.332, 2.394, 23.426], [2.328, 6.389, 21.828], [4.078, 6.339, 23.785], [2.33, 1.142, 21.844], [2.329, 7.635, 23.417], [3.998, 3.674, 17.632], [9.316, 7.421, 14.235], [9.329, 9.114, 22.035], [2.077, 2.742, 17.932], [5.832, 2.394, 23.426], [4.116, 0.058, 20.203], [5.79, 1.414, 19.628], [7.787, 7.912, 16.802], [2.401, 6.565, 19.698], [5.826, 6.393, 21.827], [2.718, 3.975, 12.959], [0.582, 4.976, 22.31], [2.33, 3.86, 22.029], [7.58, 8.782, 23.85], [0.58, 3.538, 23.844], [7.546, 10.454, 20.134], [9.329, 7.638, 23.418], [9.307, 2.719, 18.123], [2.047, 5.261, 18.067], [4.006, 7.793, 20.139], [6.23, 5.458, 18.193], [7.575, 2.453, 19.975], [9.362, 6.536, 19.778], [4.08, 10.228, 22.326], [0.56, 10.458, 20.127], [9.332, 6.39, 21.831], [0.499, 3.857, 18.564], [7.581, 10.23, 22.328], [5.831, 3.864, 22.031], [7.581, 1.096, 23.803], [2.33, 2.392, 23.426], [0.58, 10.228, 22.327], [9.334, 3.86, 22.027], [7.583, 4.976, 22.308], [0.583, 1.095, 23.803], [4.078, 8.78, 23.846], [9.336, 1.177, 19.671], [4.081, 1.094, 23.802], [9.284, 10.159, 18.177], [4.086, 5.286, 20.059], [0.553, 2.452, 19.976], [5.832, 0.027, 18.061], [5.831, 9.118, 22.039], [7.583, 3.539, 23.841], [5.83, 1.146, 21.844], [5.829, 7.636, 23.417], [4.135, 2.702, 15.967], [7.453, 9.203, 18.368], [9.307, 5.335, 18.117], [4.08, 4.976, 22.309], [2.329, 9.114, 22.035], [7.637, 5.18, 20.232], [9.331, 1.141, 21.845], [0.283, 7.757, 16.734], [7.578, 6.341, 23.781], [2.383, 10.418, 18.184], [2.319, 1.339, 19.619], [0.559, 5.165, 20.184], [7.222, 5.532, 15.547], [4.079, 3.537, 23.842], [7.626, 3.915, 18.595], [5.955, 6.657, 16.553], [5.721, 6.601, 19.789], [4.919, 8.225, 15.617], [0.508, 7.682, 19.644], [4.023, 9.191, 18.69], [5.017, 0.505, 15.59], [4.042, 2.48, 19.485], [0.577, 0.476, 14.524], [5.423, 3.902, 14.288], [7.732, 7.729, 19.716], [0.572, 6.339, 13.0], [9.122, 6.53, 15.959], [5.633, 7.964, 18.237], [0.732, 9.171, 18.293], [0.896, 8.894, 13.156], [1.009, 2.934, 14.236], [9.584, 9.332, 14.074], [0.499, 5.298, 15.531], [4.226, 5.459, 16.463], [8.053, 1.885, 12.123]]}, "structure_after_r2SCAN": {"cell_angstrom": [10.5, 10.5, 29.0], "elements": "O Si O Si O O Si Si O Si O Si O O O O Si O O O O Si Si O O O Si O O O O O Si O O O O Si O O O O Si O O Si Si Si O O O Si O O Si O O O O O O Si Si O O O O O Si Si Si Si O Hf O O Hf O O O Hf Hf O O O Hf O Hf O Hf O O Hf O O O O Hf O O O O O Hf Hf O O Hf Hf O O Hf Hf O Hf O O Hf O O O O O O O O Hf O Hf O Hf O O O O O O Hf O O O Hf Hf Hf O O Sc Sr O O Sr O Sr Sc O Sc O Sr Sc O O O", "tags": "001110000111110001010111100110010101011101101011111100110110000000000011112222222112121111212222121111112121222222222121111222211122121211112111111111111111111111", "positions_angstrom": [[10.264, 2.8, 5.427], [2.263, 7.018, 6.972], [4.588, 5.622, 12.473], [7.081, 0.502, 12.441], [4.333, 7.42, 10.545], [3.798, 2.827, 8.217], [10.419, 5.594, 7.467], [8.931, 3.667, 5.936], [3.517, 6.931, 5.969], [5.071, 7.099, 11.971], [5.421, 1.821, 9.909], [4.082, 2.706, 9.776], [7.802, 4.379, 11.702], [3.906, 10.249, 10.373], [2.628, 7.058, 8.552], [5.298, 7.05, 7.792], [6.586, 6.3, 8.385], [2.804, 9.297, 14.653], [7.691, 7.498, 8.45], [8.901, 6.511, 10.592], [1.378, 5.684, 6.788], [2.648, 0.541, 11.114], [3.585, 7.885, 14.361], [9.069, 2.65, 9.938], [2.509, 6.695, 14.29], [4.754, 1.205, 6.275], [3.985, 2.627, 6.612], [6.535, 10.291, 10.99], [2.37, 7.121, 17.608], [5.816, 10.239, 8.246], [1.142, 0.468, 6.058], [4.448, 8.171, 12.992], [9.658, 3.0, 8.497], [5.876, 1.067, 13.356], [2.437, 2.69, 6.064], [2.574, 0.392, 12.74], [10.167, 6.987, 8.244], [7.492, 5.83, 11.102], [4.229, 4.133, 10.475], [7.985, 9.898, 13.204], [7.506, 3.908, 5.15], [1.646, 8.233, 10.496], [5.451, 0.19, 9.858], [3.308, 9.922, 7.368], [10.174, 3.478, 12.288], [5.055, 7.336, 6.205], [0.686, 9.414, 9.924], [9.073, 7.521, 9.307], [6.512, 5.62, 9.826], [1.075, 0.188, 10.811], [9.638, 8.914, 9.912], [3.399, 4.766, 11.718], [1.452, 8.335, 6.464], [1.031, 9.946, 8.464], [2.783, 7.162, 10.125], [2.835, 2.041, 10.569], [5.306, 8.948, 5.982], [2.349, 5.836, 11.005], [6.683, 6.966, 11.957], [5.923, 6.235, 5.34], [10.247, 4.506, 8.65], [1.723, 9.815, 7.042], [6.281, 4.722, 5.911], [6.855, 5.044, 7.4], [4.933, 3.802, 5.983], [8.547, 2.899, 7.319], [9.44, 5.187, 6.246], [0.447, 2.175, 7.912], [0.943, 2.064, 6.343], [4.836, 10.209, 6.94], [1.604, 9.871, 13.667], [8.846, 3.057, 11.531], [5.752, 2.181, 17.503], [1.711, 5.917, 16.017], [0.391, 5.551, 23.343], [0.386, 7.992, 23.404], [9.141, 1.604, 22.982], [2.137, 5.6, 21.384], [3.887, 5.55, 23.341], [2.138, 0.352, 21.4], [2.137, 6.846, 22.973], [3.725, 3.093, 17.311], [9.155, 7.028, 13.877], [9.138, 8.325, 21.591], [1.88, 2.05, 17.555], [5.64, 1.604, 22.982], [3.928, -0.685, 19.764], [5.577, 0.692, 19.215], [7.62, 7.267, 16.41], [2.202, 5.842, 19.271], [5.635, 5.604, 21.384], [2.794, 3.836, 12.824], [0.39, 4.187, 21.866], [2.138, 3.07, 21.585], [7.389, 7.993, 23.406], [0.389, 2.749, 23.401], [7.368, 9.71, 19.728], [9.138, 6.848, 22.975], [9.108, 1.995, 17.683], [1.843, 4.559, 17.606], [3.809, 7.032, 19.71], [6.093, 4.78, 17.718], [7.362, 1.712, 19.502], [9.169, 5.782, 19.344], [3.888, 9.439, 21.882], [0.367, 9.708, 19.695], [9.141, 5.6, 21.387], [0.284, 3.128, 18.144], [7.39, 9.44, 21.885], [5.64, 3.075, 21.587], [7.39, 0.307, 23.359], [2.139, 1.602, 22.982], [0.388, 9.439, 21.883], [9.142, 3.07, 21.583], [7.392, 4.187, 21.864], [0.392, 0.305, 23.359], [3.886, 7.991, 23.403], [9.14, 0.452, 19.239], [3.89, 0.305, 23.358], [9.093, 9.47, 17.748], [3.901, 4.514, 19.518], [0.335, 1.707, 19.548], [5.668, -0.66, 17.662], [5.64, 8.329, 21.595], [7.392, 2.749, 23.397], [5.639, 0.356, 21.4], [5.638, 6.847, 22.973], [3.76, 2.232, 15.573], [7.271, 8.503, 18.001], [9.12, 4.618, 17.657], [3.888, 4.186, 21.866], [2.137, 8.325, 21.592], [7.439, 4.408, 19.781], [9.139, 0.351, 21.401], [0.114, 7.182, 16.291], [7.387, 5.552, 23.337], [2.197, 9.721, 17.769], [2.121, 0.609, 19.203], [0.374, 4.406, 19.749], [7.009, 5.007, 15.056], [3.888, 2.748, 23.398], [7.424, 3.18, 18.126], [5.778, 6.066, 16.169], [5.543, 5.852, 19.361], [4.685, 7.762, 15.513], [0.306, 6.923, 19.2], [3.84, 8.465, 18.236], [4.922, 0.143, 15.378], [3.844, 1.762, 19.074], [0.455, 0.173, 14.445], [5.214, 3.451, 13.999], [7.578, 6.987, 19.304], [0.406, 5.924, 12.686], [8.944, 5.959, 15.511], [5.494, 7.276, 17.905], [0.543, 8.481, 17.892], [0.782, 8.657, 12.989], [1.123, 2.577, 14.062], [9.502, 8.945, 13.978], [0.353, 4.791, 15.074], [4.01, 4.931, 16.096], [8.032, 1.792, 12.098]]}, "run_times": ["melt and quench of 2 cells with the learned potential PET-MAD, 64 runs (162 atoms): 1,805 to 4,701 s each on 4 vCPUs (AMD EPYC, Intel Xeon).", "r²SCAN relaxation, 128 runs (162 atoms): 118 to 1,779 s each on 16 vCPUs (AMD EPYC, Intel Xeon).", "HSE06 single point, 4 runs (162 atoms): 430 to 992 s each on 16 vCPUs (AMD EPYC, Intel Xeon)."]}